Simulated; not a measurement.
{"material": "Al0.75Sc0.25N with In on 4.17% of the cation sites, stress-free", "series": ["Wurtzites with 2 In on cation sites, in a cell of 48 formula units, stress-free: the host changes", "Al0.75Sc0.25N with 2 X on cation sites, in a cell of 48 formula units, stress-free: the element X changes", "Al0.75Sc0.25N with n In on cation sites, in a cell of 48 formula units, stress-free: the number n changes"], "method": "Plane-wave PAW DFT in our DFT code, with static nuclei, in a neutral periodic cell of 48 formula units, Al34Sc12In2N48. Structures were searched with the learned potential PET-MAD, which also proposed the steps, and relaxed on r²SCAN+rVV10's forces at the k-point (¼, ¼, ¼). Values in r²SCAN, PBEsol and LDA are each relaxed again in that functional, on its own lattice, and HSE06's are single points on the r²SCAN+rVV10 structures. Energies, gaps and charges are taken on four k-points that include Γ, after a search for lower electronic states, which also tries spin in the main method, and in the others if the gap is narrow. A gap is between the last filled and the first empty level there, a defect's included. The smooth cutoff is centred at 570 eV, or 510 eV in HSE06. The cell's size and c/a are free, and it keeps its hexagonal or cubic shape. The cations are in one fixed quasi-random arrangement. Coordinations are Hoppe's effective ones, with their weighted bond lengths. The layered structure is the wurtzite's own cell, relaxed with each column's mean buckling held at zero, so it needn't be a minimum. Rock salt and zinc blende have a quasi-random arrangement of their own. Two cells' levels are lined up by the mean electrostatic potential at their N atoms. There is no vibrational, surface or interface energy.", "known_errors": ["The checks against measurements give mean differences, for r²SCAN+rVV10 unless another method is named. Our marks were set beforehand. A value's is in brackets, and changes between compositions or stresses have to be within 50% of their size, with 80% going the right way.", "The lattice constant a, against AlScN and GaScN films: 0.8% off on 13 values (mark 1%); the changes are 31% off; 9 of 9 go the right way. This met our marks.", "The ratio c/a, against AlScN, AlBN, GaScN and ZnMgO films: 0.9% off on 20 values (mark 1.5%); the changes are 33% off; 12 of 12 go the right way. This met our marks.", "The HSE06 gap, against AlScN, AlBN, AlYN and ZnMgO films: 12% off on 13 values (mark 10%); the changes are 39% off; 7 of 8 go the right way. This missed our marks.", "The dopant's share past which rock salt is lower than wurtzite, against where it first appears in films: 33% off on 4 values (mark 25%). This missed our marks. It's 49% against 35 to 40% in AlScN, 37% against 58% in ZnMgO, and 19% against 30% in AlCrN.", "Other dopants weren't checked, nor the effects of vacancies or strain.", "VASP's r²SCAN+rVV10 differs by 1% on 7 energies (of 339 meV per formula unit on average).", "In undoped crystals, on 33 energies (of 350 meV per formula unit on average), the differences from the RPA are 3% for r²SCAN+rVV10, 5% for r²SCAN, 9% for PBEsol, 6% for LDA and 4% for HSE06.", "A doped cell's stress-free phases are searched twice, the second time harder. So a lower form may remain.", "Another quasi-random arrangement of the dopants changed 36 energies between phases by 5% on average, and 27 meV per formula unit at most."], "energy_over_the_wurtzite_phase_meV_per_formula_unit": {"layered hexagonal (held flat)": {"r²SCAN+rVV10": 141.4, "r²SCAN": 152.0, "PBEsol": 104.2, "LDA": 97.3, "HSE06": 140.1, "methods_agree_on_the_sign": "yes"}, "rock salt": {"r²SCAN+rVV10": 199.2, "r²SCAN": 244.6, "PBEsol": 119.1, "LDA": 100.1, "HSE06": 206.6, "methods_agree_on_the_sign": "yes"}, "zinc blende": {"r²SCAN+rVV10": 97.4, "r²SCAN": 96.7, "PBEsol": 89.7, "LDA": 92.4, "HSE06": 101.1, "methods_agree_on_the_sign": "yes"}}, "lowest_of_these": {"r²SCAN+rVV10": "wurtzite", "r²SCAN": "wurtzite", "PBEsol": "wurtzite", "LDA": "wurtzite", "HSE06": "wurtzite"}, "changes": {"from": "AlN with Sc on 25% of the cation sites, stress-free", "the layered hexagonal (held flat) phase's energy over the wurtzite phase's, in meV per formula unit": {"r²SCAN+rVV10": 29.8, "r²SCAN": 29.7, "PBEsol": 29.4, "LDA": 30.9, "HSE06": 30.4, "methods_agree_on_the_sign": "yes"}, "the rock salt phase's energy over the wurtzite phase's, in meV per formula unit": {"r²SCAN+rVV10": 41.5, "r²SCAN": 42.2, "PBEsol": 44.6, "LDA": 46.7, "HSE06": 46.3, "methods_agree_on_the_sign": "yes"}, "the zinc blende phase's energy over the wurtzite phase's, in meV per formula unit": {"r²SCAN+rVV10": -2.4, "r²SCAN": -2.2, "PBEsol": -3.7, "LDA": -4.1, "HSE06": -2.6, "methods_agree_on_the_sign": "yes"}, "the wurtzite phase's gap, in eV": {"r²SCAN+rVV10": -0.01, "r²SCAN": -0.02, "PBEsol": -0.01, "LDA": 0.03, "HSE06": -0.06, "methods_agree_on_the_sign": "too close to tell"}, "the wurtzite phase's last filled and first empty levels, in eV": {"HSE06": [0.1, 0.05]}}, "phases": {"wurtzite": {"search": "PET-MAD relaxed 51 starts, of which 51 kept this phase, and r²SCAN+rVV10 refined 2.", "r²SCAN+rVV10": {"a_A": 3.233, "c_A": 5.043, "c_over_a": 1.56, "mean_u": 0.3895, "least_and_most_buckling_of_a_column_A": [0.35, 0.65], "volume_per_cation_site_A3": 22.83, "by_element": {"Al": {"coordination": 4.0, "bond_A": 1.903, "bader_charge_e": 2.49}, "Sc": {"coordination": 4.0, "bond_A": 2.077, "bader_charge_e": 1.89}, "In": {"coordination": 4.0, "bond_A": 2.123, "bader_charge_e": 1.53}, "N": {"coordination": 3.8, "bond_A": 1.937, "bader_charge_e": -2.3}}}, "r²SCAN": {"a_A": 3.237, "c_A": 5.055}, "PBEsol": {"a_A": 3.239, "c_A": 5.038}, "LDA": {"a_A": 3.214, "c_A": 4.991}, "gap_eV": {"r²SCAN+rVV10": 3.92, "r²SCAN": 3.95, "PBEsol": 3.42, "LDA": 3.43, "HSE06": 4.75}}, "layered hexagonal (held flat)": {"r²SCAN+rVV10": {"a_A": 3.411, "c_A": 4.292, "c_over_a": 1.258, "mean_u": 0.5, "least_and_most_buckling_of_a_column_A": [0.0, 0.0], "volume_per_cation_site_A3": 21.62, "by_element": {"Al": {"coordination": 4.5, "bond_A": 1.97, "bader_charge_e": 2.51}, "Sc": {"coordination": 4.9, "bond_A": 2.107, "bader_charge_e": 1.88}, "In": {"coordination": 4.9, "bond_A": 2.141, "bader_charge_e": 1.65}, "N": {"coordination": 4.5, "bond_A": 2.004, "bader_charge_e": -2.32}}}, "r²SCAN": {"a_A": 3.415, "c_A": 4.3}, "PBEsol": {"a_A": 3.418, "c_A": 4.283}, "LDA": {"a_A": 3.391, "c_A": 4.242}, "gap_eV": {"r²SCAN+rVV10": 2.28, "r²SCAN": 2.3, "PBEsol": 1.88, "LDA": 1.83, "HSE06": 3.14}, "last_filled_and_first_empty_levels'_shifts_from_the_wurtzite_phase_eV": {"HSE06": [1.25, -0.36]}}, "rock salt": {"search": "PET-MAD relaxed 51 starts, of which 51 kept this phase, and r²SCAN+rVV10 refined 2.", "r²SCAN+rVV10": {"a_A": 4.2, "volume_per_cation_site_A3": 18.52, "by_element": {"Al": {"coordination": 5.8, "bond_A": 2.064, "bader_charge_e": 2.53}, "Sc": {"coordination": 5.9, "bond_A": 2.16, "bader_charge_e": 1.9}, "In": {"coordination": 5.9, "bond_A": 2.183, "bader_charge_e": 1.7}, "N": {"coordination": 5.8, "bond_A": 2.088, "bader_charge_e": -2.33}}}, "r²SCAN": {"a_A": 4.206}, "PBEsol": {"a_A": 4.201}, "LDA": {"a_A": 4.166}, "gap_eV": {"r²SCAN+rVV10": 2.27, "r²SCAN": 2.28, "PBEsol": 1.78, "LDA": 1.73, "HSE06": 3.09}, "last_filled_and_first_empty_levels'_shifts_from_the_wurtzite_phase_eV": {"HSE06": [0.99, -0.67]}}, "zinc blende": {"search": "PET-MAD relaxed 51 starts, of which 51 kept this phase, and r²SCAN+rVV10 refined 2.", "r²SCAN+rVV10": {"a_A": 4.514, "volume_per_cation_site_A3": 23.0, "by_element": {"Al": {"coordination": 4.0, "bond_A": 1.908, "bader_charge_e": 2.48}, "Sc": {"coordination": 4.0, "bond_A": 2.068, "bader_charge_e": 1.87}, "In": {"coordination": 4.0, "bond_A": 2.126, "bader_charge_e": 1.48}, "N": {"coordination": 3.8, "bond_A": 1.941, "bader_charge_e": -2.29}}}, "r²SCAN": {"a_A": 4.521}, "PBEsol": {"a_A": 4.518}, "LDA": {"a_A": 4.481}, "gap_eV": {"r²SCAN+rVV10": 3.37, "r²SCAN": 3.4, "PBEsol": 2.89, "LDA": 2.89, "HSE06": 4.13}, "last_filled_and_first_empty_levels'_shifts_from_the_wurtzite_phase_eV": {"HSE06": [-0.19, -0.81]}}}, "r²SCAN+rVV10_structure_of_the_wurtzite_phase": {"cell_A": [[9.7, 0.0, 0.0], [0.0, 11.2, 0.0], [0.0, 0.0, 10.086]], "fractional_positions": {"Al": "0.9987 0.0042 0.0005; 0.1615 0.2511 0.0017; 0.0003 0.1626 0.2513; 0.1645 0.4076 0.2494; 0.9944 0.0007 0.5018; 0.1536 0.2531 0.5011; 0.9964 0.1640 0.7515; 0.1612 0.4151 0.7532; 0.0006 0.4965 0.9996; 0.1593 0.9234 0.2569; 0.9972 0.4979 0.5061; 0.1585 0.7545 0.5121; 0.9930 0.6666 0.7491; 0.1606 0.9216 0.7480; 0.3312 0.1738 0.2620; 0.5023 0.4102 0.2565; 0.5099 0.2489 0.4990; 0.3325 0.4953 0.0072; 0.5018 0.7489 0.9968; 0.5063 0.9221 0.2573; 0.5098 0.7526 0.5055; 0.5031 0.9143 0.7461; 0.8359 0.2451 0.0050; 0.6678 0.1611 0.2579; 0.6736 0.9975 0.5038; 0.8344 0.2455 0.4997; 0.6739 0.1592 0.7464; 0.6639 0.5037 0.0039; 0.8351 0.7505 0.9946; 0.8353 0.9235 0.2534; 0.6735 0.5036 0.5011; 0.8326 0.7520 0.5078; 0.6727 0.6743 0.7535; 0.8400 0.9162 0.7484", "Sc": "0.1590 0.7526 0.9844; 0.3306 0.0010 0.0067; 0.5041 0.2528 0.0017; 0.3330 0.9965 0.4835; 0.3286 0.1664 0.7353; 0.5034 0.4170 0.7426; 0.3339 0.6729 0.2440; 0.3283 0.4957 0.4862; 0.3353 0.6664 0.7414; 0.6728 0.9946 0.9933; 0.8332 0.4107 0.2425; 0.6668 0.6740 0.2435", "In": "0.0014 0.6701 0.2533; 0.8343 0.4119 0.7533", "N": "0.9998 0.0029 0.1916; 0.1644 0.2451 0.1933; 0.9979 0.1630 0.4400; 0.1458 0.4103 0.4354; 0.9992 0.0030 0.6900; 0.1451 0.2565 0.6889; 0.9984 0.1688 0.9428; 0.1655 0.4155 0.9440; 0.0144 0.4925 0.1839; 0.1709 0.7712 0.1870; 0.9977 0.6651 0.4646; 0.1463 0.9110 0.4434; 0.0123 0.5071 0.6926; 0.1513 0.7578 0.7040; 0.9832 0.6543 0.9376; 0.1554 0.9301 0.9340; 0.3329 0.0060 0.2262; 0.5021 0.2452 0.2105; 0.3300 0.1851 0.4540; 0.5180 0.4123 0.4465; 0.3329 0.9851 0.6922; 0.5172 0.2400 0.6872; 0.3230 0.1749 0.9427; 0.5004 0.4287 0.9483; 0.3330 0.4837 0.2034; 0.4992 0.7695 0.1833; 0.3323 0.6836 0.4604; 0.5194 0.9111 0.4436; 0.3196 0.4896 0.6888; 0.5163 0.7550 0.6918; 0.3422 0.6578 0.9550; 0.4972 0.9061 0.9328; 0.6677 0.0016 0.2015; 0.8326 0.2317 0.1928; 0.6707 0.1614 0.4457; 0.8341 0.4143 0.4547; 0.6713 0.9954 0.6962; 0.8346 0.2325 0.6858; 0.6805 0.1699 0.9334; 0.8306 0.4133 0.9696; 0.6525 0.4968 0.1901; 0.8335 0.7696 0.1803; 0.6713 0.6680 0.4493; 0.8349 0.9154 0.4446; 0.6682 0.5189 0.6874; 0.8344 0.7537 0.6956; 0.6689 0.6682 0.9467; 0.8508 0.9103 0.9351"}}, "run_times": ["one phase's search with PET-MAD, and its r²SCAN+rVV10 relaxations in our DFT code, 6 runs (96 atoms): 69 to 260 s each on 8 vCPUs (AMD EPYC).", "one route's r²SCAN+rVV10 relaxations and elastic bands in our DFT code, with starts and steps from PET-MAD (96 atoms): 385 s on 8 vCPUs (AMD EPYC).", "r²SCAN+rVV10 single points in our DFT code, with a search for lower electronic states and Bader charges (96 atoms): 394 s on 16 vCPUs (AMD EPYC).", "the phases, bands and saddle relaxed again in r²SCAN, in our DFT code, with steps from PET-MAD (96 atoms): 614 s on 8 vCPUs (AMD EPYC).", "r²SCAN single points in our DFT code, with a search for lower electronic states (96 atoms): 155 s on 16 vCPUs (AMD EPYC).", "the phases, bands and saddle relaxed again in PBEsol, in our DFT code, with steps from PET-MAD (96 atoms): 395 s on 8 vCPUs (AMD EPYC).", "PBEsol single points in our DFT code, with a search for lower electronic states (96 atoms): 56 s on 16 vCPUs (AMD EPYC).", "the phases, bands and saddle relaxed again in LDA, in our DFT code, with steps from PET-MAD (96 atoms): 452 s on 8 vCPUs (AMD EPYC).", "LDA single points in our DFT code, with a search for lower electronic states (96 atoms): 31 s on 16 vCPUs (AMD EPYC).", "HSE06 single points in our DFT code, with a search for lower electronic states (96 atoms): 45 s on one H200."]}